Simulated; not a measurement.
{"formula": "CsCdAuS2", "space_group": "Cmme", "property": "relaxed structure and formation energy", "method": {"name": "r²SCAN+rVV10", "program": "dft", "known_error": "On compounds with a large volume per atom in our tests, it missed measured formation enthalpies by 0.06 eV per atom and volumes by 1.7% on average. Its competing phases and elements may have used any of our builds. Put on one zero, their energies agreed within 0.13 meV per atom in nine of ten, but about one magnetic run in fifty ended in another state."}, "notes": ["A learned potential took the relaxation's first steps, and DFT finished it. No distortion of lower symmetry was looked for, except any that an order of spins or orbitals brings, so the crystal may be unstable against one.", "The values with spin–orbit coupling rest on a further run, with no atom moved. All the others leave it out.", "The hull is built from a list of measured and predicted phases of these elements, in the same method. Most of those were relaxed by a learned potential and then loosely by DFT, which in a few left the potential's cell as it was.", "In our tests the cohesive energies of 22 transition metals missed by 0.4 eV per atom on average, and a compound carries its elements' errors in proportion.", "The formation energy is relative to bcc Cs, hcp Cd, fcc Au and orthorhombic S₈.", "Our list of phases has no other structure of this formula, so none was compared.", "The gap in r²SCAN+rVV10 is typically 20 to 30% too narrow, by our tests.", "With spin–orbit coupling a gap in r²SCAN+rVV10 is usually too narrow, so it needn't be nearer the real one than the gap without."], "values": {"formation_energy_eV_per_atom": -0.878, "energy_above_hull_meV_per_atom": 0, "cohesive_energy_eV_per_atom": 3.29, "band_gap_eV": 2.53, "gap_is_direct": false, "least_direct_gap_eV": 2.74, "density_g_per_cm3": 6.1, "volume_Å3_per_atom": 27.59, "magnetic_order": "none", "formation_energy_with_spin_orbit_eV_per_atom": -0.87, "band_gap_with_spin_orbit_eV": 2.39, "least_direct_gap_with_spin_orbit_eV": 2.51, "dimensions_of_bonding": 3, "is_polar": false, "nearest_neighbours_Å": {"Au–S": 2.32, "Cd–S": 2.59, "Cs–S": 3.52}, "neighbours": {"Cs": "8 S (2 at 3.52, 2 at 3.68 and 4 at 3.82 Å) and 2 Au at 3.75 Å [CsS₈ cube]", "Cd": "4 S at 2.59 Å [CdS₄ tetrahedron, angles 102 to 120°]", "Au": "2 S at 2.32 Å (180° apart)", "S": "1 Au at 2.32 Å, 2 Cd at 2.59 Å and 4 Cs (1 at 3.52, 1 at 3.68 and 2 at 3.82 Å)"}, "shortest_distances_of_other_pairs_Å": {"Cd–Cd": 3.27, "Au–Au": 3.27, "Cd–Au": 3.44}, "lowest_mixture_of_other_formulas": [{"formula": "Cs2CdAu4S4", "space_group": "Ibam", "share_of_atoms": 0.55, "formation_energy_eV_per_atom": -0.693, "structure_is_by_analogy": true}, {"formula": "Cs2Cd3S4", "space_group": "Ibam", "share_of_atoms": 0.45, "formation_energy_eV_per_atom": -1.071, "structure_is_by_analogy": true}], "energy_above_that_mixture_meV_per_atom": -15}, "measured": ["Measured at an unlisted temperature: a = 6.583 Å, b = 14.055 Å and c = 6.037 Å (Chemistry - A European Journal, 1998; COD 1510375). The relaxed volume is 1.2% smaller. In the measured cell, the relaxed fractional coordinates put every atom within 0.03 Å of its measured place.", "Measured on Cs2Au2Cd2S4 (orthorhombic): band gap 3.06 eV.", "Measured on CsCdAuS2 (phase not stated): band gap 3.0 eV.", "Measured: volume 27.93 Å³/atom (diffraction)."], "structure": {"cell": {"a": 6.532, "b": 13.949, "c": 6.056}, "sites": [["Cs", "4g", 0, 0.25, 0.2713], ["Cd", "4a", 0.25, 0, 0], ["Au", "4d", 0, 0, 0.5], ["S", "8m", 0, 0.1103, 0.7869]], "relaxed_in": "r²SCAN+rVV10", "before_relaxation": {"source": "a measured one from the Crystallography Open Database", "space_group": "Cmme", "cell": {"a": 6.583, "b": 14.055, "c": 6.037}, "sites": [["Cs", "4g", 0, 0.25, 0.2719], ["Cd", "4a", 0.25, 0, 0], ["Au", "4d", 0, 0, 0.5], ["S", "8m", 0, 0.1087, 0.7881]]}}, "notes_on_the_results": {"notes": ["Through its 4 S, Cd shares edges with 2 Cd. That count leaves out Cs and Au.", "The relaxed crystal is itself among the listed phases, one from the Materials Project, and the Materials Project or the COD lists a sample in its space group.", "No moments survive from a start with parallel spins.", "The band gap is indirect, from the zone-boundary point k = (0, 0, 0.5) to a point near k = (0, 0, 0.11). The least direct gap lies at a point near k = (0, 0, 0.13). Here k is in the reciprocal axes of the conventional cell."]}, "run_times": {"relaxation_and_ground_state": ["r²SCAN+rVV10 single point, 3 runs (10 atoms): from 8 s (24 k-points) to 17 s (144 k-points) on 4 vCPUs, summing to 37 s.", "r²SCAN+rVV10 relaxation (10 atoms, 36 k-points, 6 steps): 12 s on 4 vCPUs (AMD EPYC).", "r²SCAN+rVV10 single point with band energies (10 atoms, 36 k-points, bands at 64 k-points): 6 s on 16 vCPUs (AMD EPYC).", "r²SCAN+rVV10 single point with band energies, 2 runs (10 atoms, 36 k-points): 13 s (bands at 20 k-points) and 19 s (bands at 30 k-points) on 4 vCPUs (Intel Xeon).", "r²SCAN+rVV10+SOC single point with band energies, 2 runs (10 atoms, 24 k-points): 7 s (bands at 12 k-points) and 11 s (with a search for the band edges over many further k-points) on 16 vCPUs (AMD EPYC).", "Together these used 12 vCPU-minutes."]}}